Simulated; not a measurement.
{"formula": "Ra2Ca2Bi2O", "space_group": "I4/mmm", "property": "effective masses", "method": {"name": "r²SCAN+rVV10 without spin–orbit coupling or phonons, as the bare bands' conductivity masses, averaged over each edge's carriers at 300 K", "program": "The DFT code and BoltzTraP2 26.3.1", "known_error": "In our tests on two lead chalcogenides, of whose gaps spin–orbit coupling takes much, masses without it were about four times the measured ones or more."}, "notes": ["A carrier's mass is the harmonic mean over directions.", "The distance to the next band is the least at one k-point, among the states within 0.1 eV of the edge.", "Coordinates of k are in the reciprocal axes of the conventional cell.", "The remaining notes are on the crystal's structure and ground state.", "Nearly all the compounds of Ra from which the hull is built are copies of like elements' compounds, so a missing competing phase is likelier than usual.", "The ground state's two gaps alone don't show whether spin–orbit coupling has inverted the bands.", "Without spin–orbit coupling, the gap in r²SCAN+rVV10 of a compound of Pb, Bi or Po can be far wider than the real one, as it is in PbTe and Bi₂Te₃.", "With spin–orbit coupling a gap in r²SCAN+rVV10 is usually too narrow, unless the bands are inverted, so it needn't be nearer the real one than the gap without."], "caution": "Some of these results are doubtful; see the notes after them.", "values": {"electron_mass_mₑ": 0.22, "electron_masses_by_direction_mₑ": {"in the ab plane": 0.16, "along c": 1.1}, "electron_density_of_states_mass_mₑ": 0.28, "effective_density_of_conduction_states_at_300_K_per_cm3": 3.8e+18, "conduction_bottom_at": "zone-boundary point k = (0, 0, 1)", "distance_to_the_next_conduction_band_eV": 0.9, "hole_mass_mₑ": 0.27, "hole_masses_by_direction_mₑ": {"in the ab plane": 0.19, "along c": 2.1}, "hole_density_of_states_mass_mₑ": 0.69, "effective_density_of_valence_states_at_300_K_per_cm3": 1.4e+19, "valence_top_at": "zone-boundary point k = (0, 0, 1)", "distance_to_the_next_valence_band_eV": 0.0}, "structure": {"cell": {"a": 5.005, "c": 18.227}, "sites": [["Ra", "4e", 0, 0, 0.1646], ["Ca", "4c", 0, 0.5, 0], ["Bi", "4e", 0, 0, 0.3762], ["O", "2a", 0, 0, 0]], "relaxed_in": "r²SCAN+rVV10", "starting_structure": "a guess, made by putting other elements into another crystal's structure, with its cell estimated from like compounds, by learned potentials and a fit to DFT's volumes"}, "ground_state": {"method": "r²SCAN+rVV10", "program": "dft", "energy_above_hull_meV_per_atom": 0, "magnetic_order": "none"}, "notes_on_the_results": {"notes": ["Spin–orbit coupling, which is left out, takes much of HSE06's gap, so the real masses may be far from these, and even several times lighter.", "Two bands meet at the valence top, to within 5 meV.", "Spin–orbit coupling may invert these bands, which would make these masses false."]}, "run_times": {"this_property": ["r²SCAN+rVV10 single point with band energies, 4 runs (7 atoms, 100 k-points): from 23 s (bands at 1 k-point) to 67 s (bands at 83 k-points) on 4 vCPUs (Intel Xeon), summing to 3.3 min.", "r²SCAN+rVV10 single point with band energies, 3 runs (7 atoms, 100 k-points): from 23 s (bands at 320 k-points) to 31 s (bands at 194 k-points) on 16 vCPUs (Intel Xeon), summing to 82 s.", "BoltzTraP2, band interpolation and Boltzmann transport (7 atoms, 6 bands, 342 irreducible k-points): 8 s on 4 vCPUs (AMD EPYC).", "Together these used 35 vCPU-minutes."]}}